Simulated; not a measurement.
{"formula": "Ca2CrO4(IO3)2·H2O", "space_group": "P2_1/c", "property": "effective masses", "method": {"name": "r²SCAN without spin–orbit coupling or phonons, as the bare bands' conductivity masses, averaged over each edge's carriers at 300 K", "program": "The DFT code and BoltzTraP2 26.3.1"}, "notes": ["A carrier's mass is the harmonic mean over directions.", "The distance to the next band is the least at one k-point, among the states within 0.1 eV of the edge.", "A density-of-states mass gives the effective density of states at 300 K, and can lie under the conductivity mass where a band isn't parabolic.", "Values are capped at 50 mₑ. A heavier mass is only rough, and the interpolation's noise can make it far too light.", "Coordinates of k are in the reciprocal axes of the conventional cell.", "The remaining notes are on the crystal's structure and ground state.", "In a chromate or an alkali metal's vanadate, the gap in r²SCAN can be too wide, as four were by 15 to 23% in our tests."], "caution": "Some of these results are doubtful; see the notes after them.", "values": {"electron_mass_mₑ": 47, "electron_masses_by_direction_mₑ": {"along b": 24, "at 8° from [10−1]": "over 50", "at 21° from the normal to the bc plane": "over 50"}, "electron_density_of_states_mass_mₑ": 20, "effective_density_of_conduction_states_at_300_K_per_cm3": 2.3e+21, "conduction_bottom_at": "near k = (0.42, 0.28, 0)", "distance_to_the_next_conduction_band_eV": 0.0, "hole_mass_mₑ": 26, "hole_masses_by_direction_mₑ": {"along a": 15, "along b": 28, "normal to the ab plane": "over 50"}, "hole_density_of_states_mass_mₑ": 18, "effective_density_of_valence_states_at_300_K_per_cm3": 1.9e+21, "valence_top_at": "near k = (0.42, 0.28, 0)", "distance_to_the_next_valence_band_eV": 0.0}, "structure": {"cell": {"a": 10.089, "b": 7.262, "c": 13.987, "beta": 106.86}, "sites": [["Ca", "4e", 0.1018, 0.2414, 0.013], ["Ca", "4e", 0.3004, 0.0871, 0.2955], ["Cr", "4e", 0.4302, 0.2064, 0.5786], ["H", "4e", 0.4024, 0.0163, 0.863], ["H", "4e", 0.4244, 0.0638, 0.7605], ["I", "4e", 0.0521, 0.7043, 0.2727], ["I", "4e", 0.2581, 0.7398, 0.0755], ["O", "4e", 0.0477, 0.1935, 0.8431], ["O", "4e", 0.0937, 0.187, 0.1763], ["O", "4e", 0.1268, 0.5897, 0.8399], ["O", "4e", 0.1321, 0.5574, 0.0644], ["O", "4e", 0.1329, 0.5918, 0.5057], ["O", "4e", 0.274, 0.7001, 0.7039], ["O", "4e", 0.3209, 0.1572, 0.4694], ["O", "4e", 0.348, 0.1559, 0.1347], ["O", "4e", 0.3991, 0.1176, 0.8167], ["O", "4e", 0.4297, 0.699, 0.432], ["O", "4e", 0.4671, 0.0128, 0.6452]], "relaxed_in": "r²SCAN", "starting_structure": "a calculated one from the Materials Project"}, "ground_state": {"method": "r²SCAN", "program": "dft", "energy_above_hull_meV_per_atom": 3, "magnetic_order": "none"}, "notes_on_the_results": {"notes": ["Electrons, whose edge lies at a point near k = (0.42, 0.28, 0): 24.4 mₑ along b, 71 at 8° from [10−1] and 110 at 21° from the normal to the bc plane, with a harmonic mean of 46.9. Their density-of-states mass, with all bands and valleys, is 20.2 mₑ. At the edge's own wavevector, the next band lies 0.02 eV higher. Among the states within 0.1 eV of the edge, that vertical distance falls to zero.", "Holes, whose edge lies at a point near k = (0.42, 0.28, 0): 14.6 mₑ along a, 28.0 along b and 100 normal to the ab plane, with a harmonic mean of 26.3. Their density-of-states mass, with all bands and valleys, is 17.6 mₑ. At the edge's own wavevector, the next band lies 0.03 eV lower. Among the states within 0.1 eV of the edge, that vertical distance falls to zero.", "A check of the slopes at some points suggests that the interpolation makes the holes about 8% too heavy."], "on_the_method": {"known_error": "We have no test on bands as narrow as its electrons' and holes', whose masses depend strongly on the functional, and whose real carriers often hop as small polarons."}}, "run_times": {"this_property": ["r²SCAN single point with band energies, 6 runs (72 atoms, 12 k-points): from 21 s (bands at 5 k-points) to 5.8 min (bands at 320 k-points) on 16 vCPUs, summing to 13 min.", "BoltzTraP2, band interpolation and Boltzmann transport (72 atoms, 26 bands, 107 irreducible k-points): 5 s on 4 vCPUs (AMD EPYC).", "Together these used 3.5 vCPU-hours."]}}